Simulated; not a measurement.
{"formula": "V3Cl8", "space_group": "C2/m", "property": "refractive index and optical absorption", "method": {"name": "r²SCAN+U+rVV10 by independent particles, moved to HSE06's gap, without excitons, local fields, phonons or spin–orbit coupling", "program": "dft", "known_error": "We have no test on magnets, and in our tests on 54 other crystals with direct gaps over 1.2 eV, it missed the refractive index measured below the gap by 3% on average."}, "notes": ["HSE06 can hold up moments and open a false gap in a compound that is really a metal, as many with one d electron or a mixed valence are.", "The onsets share the error of HSE06's gap. In our tests on 44 magnetic insulators of 3d metals, HSE06 missed the measured gap, mostly an edge of absorption, by 0.7 eV on average, and was usually too wide.", "Coordinates of k are in the reciprocal axes of the conventional cell.", "The remaining notes are on the crystal's structure and ground state.", "In our tests on five chlorides and bromides, the gap in r²SCAN with a U was up to 1.5 eV too narrow.", "r²SCAN+U+rVV10 can choose the wrong magnetic order, or give one to a crystal that really has none.", "With a U, an order of the d orbitals can distort a crystal far more than it really does."], "caution": "Some of these results are doubtful; see the notes after them.", "values": {"refractive_index_at_long_wavelengths": 2.46, "electronic_permittivity": 6.04, "refractive_index_at_589_nm": 1.77, "refractive_index_at_589_nm_by_polarisation": {"at 7° from a": 1.57, "along b": 1.74, "nearly perpendicular to the ab plane": 1.98}, "birefringence_at_long_wavelengths": 0.854, "birefringence_at_589_nm": 0.404, "abbe_number": null, "onset_of_direct_absorption_at_1_per_μm_eV": 1.1, "onset_above_band_gap_eV": 0.03, "onset_of_direct_absorption_at_10_per_μm_eV": 1.1, "direct_absorption_at_589_nm_per_μm": 0, "efficiency_of_an_ideal_solar_cell_0.5_μm_thick_by_direct_absorption_percent": 22.7}, "structure": {"cell": {"a": 12.303, "b": 7.074, "c": 5.701, "beta": 90.29}, "sites": [["V", "2a", 0, 0, 0], ["V", "4e", 0.25, 0.25, 0], ["Cl", "4i", 0.1686, 0, 0.2455], ["Cl", "4i", 0.3261, 0, 0.7708], ["Cl", "8j", 0.0908, 0.2433, 0.7705]], "relaxed_in": "r²SCAN+U+rVV10 (U = 1 eV on V)", "starting_structure": "a guess, made by putting other elements into another crystal's structure, and relaxing or resizing it with learned potentials"}, "ground_state": {"method": "r²SCAN+U+rVV10", "program": "dft", "energy_above_hull_meV_per_atom": 9, "magnetic_order": "ferromagnetic", "kind_of_order_is_decided_in_this_method": false}, "notes_on_the_results": {"notes": ["Every transition is moved up by 0.90 eV, which makes the least direct gap 1.10 eV, as in HSE06. The band gap in HSE06 is 1.07 eV, and without phonons nothing is absorbed between the two.", "The transition across r²SCAN+U+rVV10's least direct gap, at the zone-boundary point k = (1, 0, −0.5), is weak: its Kane energy 2|p|²/m is 0.08 eV, as a mean over polarisations. No transition at that point up to 3.0 eV higher has a mean Kane energy of 1 eV. But absorption is strong just above that gap, so the transition across the least direct gap doesn't describe the edge.", "Some polarisation reaches 1 per μm at 1.10 eV, and each has done so by 1.59 eV. But they don't all reach it at once until 2.52 eV.", "Up to 8 eV, the mean ε₂, smoothed by 0.1 eV, has 5 peaks, of which the lowest in energy and the most prominent are 13 at 1.2 eV, 2.3 at 3.3 eV, 1.8 at 5.1 eV and 4.2 at 7.1 eV.", "The mean index rises by 0.4181 from 656 to 486 nm, for an Abbe number of 1.9, which doesn't count, since the crystal absorbs at or near those wavelengths.", "Sunlight (AM1.5G) offers 45.0 mA/cm² above the band gap of 1.07 eV, of which a film 500 nm thick on a mirror, with no reflection at its front, absorbs 32.1. With only the radiative loss of a perfect absorber with that gap, a film's efficiency would be 22.7%. That is as uncertain as the absorption near the edge.", "The shift exceeds the gap that it corrects, so the strength of the absorption near the edge is uncertain. Where that absorption is strong, the index is uncertain too, even at long wavelengths. In a magnet one shift for all transitions is crude, and those within an ion's own shell, which colour many such crystals, are missing. Local fields would lower the index and the absorption most for light polarised perpendicular to its layers. In our tests on four layered semiconductors, that index less the one within the layers was 0.2 to 0.6 too high, so a large birefringence may be half the real one, and a small one many times too small or of the wrong sign.", "The remaining notes are on the crystal's structure and ground state.", "The crystal's relaxation began in space group P-3m1 with 22 atoms in the primitive cell, and didn't keep that symmetry.", "The magnetic order is undecided, since the lowest states are too close to rank with confidence."]}, "run_times": {"this_property": ["HSE06 single point with band energies (11 atoms, 30 k-points, bands at 6 k-points, spin-polarised): 61 s on 16 vCPUs (Intel Xeon).", "r²SCAN+U+rVV10 single point with independent-particle optics (11 atoms, 160 k-points, 80-point k-mesh for the optics, 113 bands, k·p interpolation between the k-points, spin-polarised): 39 s on 16 vCPUs (Intel Xeon).", "r²SCAN+U+rVV10 single point with independent-particle optics (11 atoms, 160 k-points, 1 k-point for the optics, 30 empty bands, spin-polarised): 38 s on 16 vCPUs (Intel Xeon).", "Together these used 37 vCPU-minutes."]}}